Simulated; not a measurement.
{"property": "hyperfine couplings of a paramagnetic defect, as ESR and ENDOR would see them", "host": "α-Al₂O₃", "formula": "Al2O3", "defect": "Y on a site of Al next to an interstitial O", "symbol": "Y_Al–O_i", "charge": 1, "spin_S": "1/2", "method": "Every coupling is calculated by DFT, and not measured, in the plane-wave PAW program VASP 6.6.1 (a patched build), with the tensors as in Szász, Hornos, Marsman and Gali (Phys. Rev. B 88, 075202). Each is under its method's name: the screened hybrid HSE06; DD-PBE0, an unscreened hybrid with a share of 1/ε∞ = 0.322 of exact exchange (with ε∞ from r²SCAN in our DFT code); the meta-GGA r²SCAN; or the GGA PBEsol. With less exact exchange a trapped carrier tends to spread further. The cell has 190 sites, on r²SCAN's lattice from our DFT code, with the Γ point alone, a cutoff of 400 eV and the PAW files Al_GW, O and Y_sv. The starting structure and the spin came from an earlier search over sites, shapes and spins, in r²SCAN and HSE06 in our DFT code. HSE06 relaxed it at that spin, aiming at forces under 0.05 eV/Å. Each method was then made self-consistent at that one structure and spin, from HSE06's orbitals. The contact term includes VASP's perturbative term for the core's polarisation at O, which VASP finds with a GGA's potential in every method. It leaves out the frozen core's polarisation at Al and Y. The calculation is scalar-relativistic, with no spin–orbit coupling, and so has no g shift and no orbital term. It has no vibrations either. Nuclear spins, moments and abundances are from EasySpin's table, after Stone (IAEA INDC(NDS)-0658 and 0650).", "lab_check": "For nuclei other than transition-metal guests' own, the method passed its check against 73 measured couplings of 45 centres: HSE06's median error in a coupling's size was 7%, with 65 within 30%. DD-PBE0's was 7%, r²SCAN's 10% and PBEsol's 19%. HSE06's median error in 16 measured quadrupole couplings' sizes was 8%, and 58 of 71 centres had the point group of their source's model. Signs weren't checked, and many of the measured values were read from abstracts or from others' tables. Another 8 measured centres have no finished calculation.", "known_error": "In tests in HSE06 on a few centres, the largest coupling of the atom with the most spin changed by up to 7% in a cell twice as large (5 centres, in SiC, AlN, Si₃N₄ and HfO₂), by up to 3% with a higher cutoff and finer grids (9 centres), and by under 1% when relaxed further (10). In the first two of those tests, weaker couplings changed by up to 11% and 6%. All of those were at the Γ point. For five more centres in smaller cells of InGaZnO₄, In₂O₃ and ZnO, three of them at a mean-value point, the higher cutoff and finer grids changed none by over 4%. In narrower gaps the spin reaches further, and the errors are larger: for Se⁺ in Si, in PBEsol, 512 sites on a mesh changed the nearest Si's coupling by about 20%, and a weaker one by over a factor of two. Each PAW file was tested on a few small radicals or free ions, against all-electron X2C in PySCF in the same functional, with the coupling's operator by our own code. Each isotope below has VASP's error in a for the worst test with s-like spin, and for the worst with pure p or d spin, whose a comes from polarisation alone, where there was such a test. Those errors are percentages of the all-electron HSE06 value, and a positive one lies on the side away from zero. With p or d spin, much of r²SCAN's and PBEsol's difference from HSE06 in a is this error in the core's treatment, so b and the atoms' spins compare the functionals more fairly. The field gradients weren't tested in that way. Quadrupole couplings of B, Zn, Ga, Ge and In may be somewhat off. Searching 61 defects again, with three times the random moves, found a lower state at 7 of their 183 stable charges (4%).", "definitions": "Couplings are for H = S·A·I, with the state's whole spin S, and include the sign of the isotope's magnetic moment. The isotropic part a is the contact term. The axial part b is half of the dipolar principal value of largest size, so an axial tensor has a + 2b along its axis and a − b across it. At g = 2, 28.0 MHz splits a line by 1 mT. Vzz is the electric field gradient's principal value of largest size, and η is |Vxx − Vyy|/|Vzz|. In the methods other than HSE06, b and Vzz are from the principal values whose axes lie nearest to HSE06's. An atom's spin is the net spin, in electrons, of all the space that is nearer to it than to any other atom, so a vacancy's is shared among its neighbours. The parts by angular momentum are those within its PAW sphere, which misses much of a diffuse orbital and can take in some of a neighbour's. Places are in Å from the defect's middle. They and the axes are in the Cartesian frame of the primitive cell below. A small v is a vacancy.", "notes": ["The quadrupole coupling of Al may be somewhat too small, through its PAW file."], "structure_in_HSE06": {"in_words": "One Y lies 0.39 Å from a 6-fold site of Al, with 10 O at 2.02 to 3.05 Å. One O lies 0.87 Å from a 4-fold site of O, with 1 O at 1.32 Å, 1 Al at 1.79 Å and 1 Y at 2.45 Å. Those two atoms are 2.45 Å apart. Of the host's other atoms, these have drawn apart: Al–O from 1.86 to 2.53 Å.", "atoms_as_element_x_y_z_spin": ["O -0.79 -0.64 0.68 0.50", "Y 0.79 0.64 -0.68 -0.01", "O 0.42 -0.91 1.16 0.28", "Al -1.94 -0.72 2.05 0.00", "O 1.82 2.32 -1.17 0.00", "O 1.63 -1.18 -1.21 0.00", "O -1.22 0.76 -1.19 0.02", "O 2.25 0.67 1.10 0.05", "O -0.05 1.85 1.10 0.00", "O -2.44 -2.23 1.07 0.10", "O -2.70 0.68 1.08 0.01", "O -0.68 -2.17 -1.17 0.01", "Al 0.89 -2.38 0.06 0.00"]}, "spin_on_all_atoms_by_element": {"HSE06": {"Al": 0.0, "O": 1.0, "Y": -0.01}, "DD-PBE0": {"Al": 0.0, "O": 1.01, "Y": -0.01}, "r²SCAN": {"Al": 0.0, "O": 1.0, "Y": -0.01}, "PBEsol": {"Al": 0.01, "O": 0.99, "Y": 0.0}}, "isotopes": {"¹⁷O": {"I": "5/2", "γ/2π_MHz/T": -5.774, "Q_barn": -0.0256, "natural_abundance_percent": 0.038, "tests_on_radicals": {"with s-like spin": {"all_electron_a_in_HSE06_MHz": -275, "VASP's_error_percent": {"HSE06": 3, "r²SCAN": 15, "PBEsol": 6}}, "with pure p spin": {"all_electron_a_in_HSE06_MHz": -58.8, "VASP's_error_percent": {"HSE06": 5, "r²SCAN": 69, "PBEsol": 19}}, "VASP's_error_in_b_in_HSE06_percent": 2}}, "⁸⁹Y": {"I": "1/2", "γ/2π_MHz/T": -2.095, "natural_abundance_percent": 100.0, "tests_on_radicals": {"with pure d spin": "none", "with s-like spin": {"all_electron_a_in_HSE06_MHz": -782, "VASP's_error_percent": {"HSE06": 3, "r²SCAN": 4, "PBEsol": 3}}, "VASP's_error_in_b_in_HSE06_percent": 8}}, "²⁷Al": {"I": "5/2", "γ/2π_MHz/T": 11.103, "Q_barn": 0.1466, "natural_abundance_percent": 100.0, "tests_on_radicals": {"with s-like spin": {"all_electron_a_in_HSE06_MHz": 640, "VASP's_error_percent": {"HSE06": -1, "r²SCAN": -5, "PBEsol": 0}}, "with pure p spin": {"all_electron_a_in_HSE06_MHz": -118, "VASP's_error_percent": {"HSE06": 4, "r²SCAN": 11, "PBEsol": -4}}, "VASP's_error_in_b_in_HSE06_percent": 0}}}, "about_the_shells": "No symmetry was imposed on the runs. The approximate point group has those of the crystal's operations that keep the nearby atoms within 0.07 Å (0.2 Å in a flexible network, if its bonds match), and the main spins and their couplings within 15%, in HSE06 or on a mesh if one was run. Spins and tensors are averaged over it, since the supercell and its k-point often have less symmetry than the defect. Where they split like nuclei by more than that, the group found is too low. A shell is the nuclei of one element that lie about as far from the defect's middle and whose principal values match within about 5% of the largest, by symmetry or by chance. Its values are their mean, and its place, neighbours and axis are those of one of them. Only the defect's own atoms, those with the most spin and the most strongly coupled are given, and none that lies nearly as close to the defect's image in the next cell. The values are for one frozen structure, whose spin can be gathered on fewer atoms than ESR finds. A real centre that hops or tunnels between like distortions shows their average, and one on another of the host's sites may differ.", "approximate_point_group": "C1", "shells": [{"nucleus": "¹⁷O", "count": 1, "role": "the defect's own and the one with the most spin in HSE06", "place_Å": "-0.79 -0.64 0.68", "neighbours": "1 O at 1.32 Å, 1 Al at 1.79 Å and 1 Y at 2.45 Å", "spin_on_each_atom": {"HSE06": 0.504, "DD-PBE0": 0.533, "r²SCAN": 0.446, "PBEsol": 0.401}, "spin_in_its_sphere_in_HSE06": {"s": 0.008, "p": 0.444}, "isotropic_a_MHz": {"HSE06": -39.4, "DD-PBE0": -46.1, "r²SCAN": -58.0, "PBEsol": -16.2}, "core's_part_of_a_in_HSE06_MHz": 77.3, "axial_b_MHz": {"HSE06": -93.1, "DD-PBE0": -98.4, "r²SCAN": -83.1, "PBEsol": -72.5}, "principal_values_in_HSE06_MHz": [-226, 54.3, 53.1], "axis_of_b_in_HSE06": "0.27 0.96 -0.08", "quadrupole_coupling_eQVzz/h_MHz": {"HSE06": 15.1, "DD-PBE0": 15.5, "r²SCAN": 14.4, "PBEsol": 13.3}, "η_in_HSE06": 0.82}, {"nucleus": "⁸⁹Y", "count": 1, "role": "the defect's own", "place_Å": "0.79 0.64 -0.68", "from_the_nearest_atom_with_the_most_spin_Å": 2.45, "neighbours": "10 O at 2.02 to 3.05 Å", "spin_on_each_atom": {"HSE06": -0.005, "DD-PBE0": -0.006, "r²SCAN": -0.005, "PBEsol": -0.003}, "spin_in_its_sphere_in_HSE06": {"s": -0.001, "p": -0.005, "d": -0.008, "f": 0.002}, "isotropic_a_MHz": {"HSE06": 5.41, "DD-PBE0": 5.75, "r²SCAN": 4.42, "PBEsol": 3.73}, "axial_b_MHz": {"HSE06": 0.25, "DD-PBE0": 0.29, "r²SCAN": 0.29, "PBEsol": 0.24}, "principal_values_in_HSE06_MHz": [5.92, 5.27, 5.05], "axis_of_b_in_HSE06": "0.53 0.66 -0.53"}, {"nucleus": "¹⁷O", "count": 1, "place_Å": "0.42 -0.91 1.16", "from_the_nearest_atom_with_the_most_spin_Å": 1.32, "neighbours": "1 O at 1.32 Å, 2 Al at 1.90 to 2.09 Å and 1 Y at 2.44 Å", "spin_on_each_atom": {"HSE06": 0.281, "DD-PBE0": 0.283, "r²SCAN": 0.261, "PBEsol": 0.25}, "spin_in_its_sphere_in_HSE06": {"s": 0.005, "p": 0.24}, "isotropic_a_MHz": {"HSE06": -24.8, "DD-PBE0": -29.2, "r²SCAN": -34.6, "PBEsol": -10.5}, "core's_part_of_a_in_HSE06_MHz": 43.0, "axial_b_MHz": {"HSE06": -54.4, "DD-PBE0": -55.6, "r²SCAN": -50.1, "PBEsol": -45.9}, "principal_values_in_HSE06_MHz": [-134, 31.0, 28.1], "axis_of_b_in_HSE06": "0.30 0.91 -0.27", "quadrupole_coupling_eQVzz/h_MHz": {"HSE06": -14.7, "DD-PBE0": -15.0, "r²SCAN": -14.8, "PBEsol": -14.0}, "η_in_HSE06": 0.68}, {"nucleus": "¹⁷O", "count": 1, "place_Å": "-2.44 -2.23 1.07", "from_the_nearest_atom_with_the_most_spin_Å": 2.33, "neighbours": "4 Al at 1.86 to 2.03 Å", "spin_on_each_atom": {"HSE06": 0.1, "DD-PBE0": 0.09, "r²SCAN": 0.12, "PBEsol": 0.123}, "spin_in_its_sphere_in_HSE06": {"s": 0.003, "p": 0.089}, "isotropic_a_MHz": {"HSE06": -22.0, "DD-PBE0": -23.2, "r²SCAN": -26.6, "PBEsol": -16.9}, "core's_part_of_a_in_HSE06_MHz": 14.6, "axial_b_MHz": {"HSE06": -17.7, "DD-PBE0": -16.2, "r²SCAN": -20.6, "PBEsol": -20.1}, "principal_values_in_HSE06_MHz": [-57.4, -4.32, -4.19], "axis_of_b_in_HSE06": "0.71 0.65 -0.28", "quadrupole_coupling_eQVzz/h_MHz": {"HSE06": 1.74, "DD-PBE0": 1.89, "r²SCAN": 1.38, "PBEsol": 1.3}, "η_in_HSE06": 0.47}, {"nucleus": "¹⁷O", "count": 1, "place_Å": "2.25 0.67 1.10", "from_the_nearest_atom_with_the_most_spin_Å": 3.34, "neighbours": "3 Al at 1.85 to 1.98 Å and 1 Y at 2.31 Å", "spin_on_each_atom": {"HSE06": 0.046, "DD-PBE0": 0.039, "r²SCAN": 0.062, "PBEsol": 0.071}, "spin_in_its_sphere_in_HSE06": {"s": 0.002, "p": 0.041}, "isotropic_a_MHz": {"HSE06": -12.5, "DD-PBE0": -12.6, "r²SCAN": -15.8, "PBEsol": -11.6}, "core's_part_of_a_in_HSE06_MHz": 6.64, "axial_b_MHz": {"HSE06": -8.23, "DD-PBE0": -7.21, "r²SCAN": -10.6, "PBEsol": -11.6}, "principal_values_in_HSE06_MHz": [-29.0, -4.32, -4.25], "axis_of_b_in_HSE06": "0.83 0.52 0.20", "quadrupole_coupling_eQVzz/h_MHz": {"HSE06": 2.51, "DD-PBE0": 2.56, "r²SCAN": 2.29, "PBEsol": 2.21}, "η_in_HSE06": 0.87}, {"nucleus": "²⁷Al", "count": 1, "place_Å": "-1.94 -0.72 2.05", "from_the_nearest_atom_with_the_most_spin_Å": 1.79, "neighbours": "6 O at 1.77 to 1.96 Å", "spin_on_each_atom": {"HSE06": -0.004, "DD-PBE0": -0.004, "r²SCAN": -0.004, "PBEsol": -0.002}, "spin_in_its_sphere_in_HSE06": {"s": -0.002, "p": -0.003}, "isotropic_a_MHz": {"HSE06": -17.1, "DD-PBE0": -18.0, "r²SCAN": -15.8, "PBEsol": -12.0}, "axial_b_MHz": {"HSE06": 1.46, "DD-PBE0": 1.52, "r²SCAN": 1.17, "PBEsol": 1.15}, "principal_values_in_HSE06_MHz": [-18.9, -18.2, -14.1], "axis_of_b_in_HSE06": "0.74 0.09 -0.67", "quadrupole_coupling_eQVzz/h_MHz": {"HSE06": -9.47, "DD-PBE0": -9.31, "r²SCAN": -9.65, "PBEsol": -10.1}, "η_in_HSE06": 0.28}, {"nucleus": "¹⁷O", "count": 1, "place_Å": "-1.22 0.76 -1.19", "from_the_nearest_atom_with_the_most_spin_Å": 2.38, "neighbours": "3 Al at 1.82 to 1.95 Å and 1 Y at 2.08 Å", "spin_on_each_atom": {"HSE06": 0.024, "DD-PBE0": 0.021, "r²SCAN": 0.031, "PBEsol": 0.035}, "spin_in_its_sphere_in_HSE06": {"s": 0.001, "p": 0.022}, "isotropic_a_MHz": {"HSE06": -5.92, "DD-PBE0": -6.25, "r²SCAN": -6.8, "PBEsol": -4.33}, "core's_part_of_a_in_HSE06_MHz": 3.54, "axial_b_MHz": {"HSE06": -4.77, "DD-PBE0": -4.38, "r²SCAN": -5.88, "PBEsol": -6.35}, "principal_values_in_HSE06_MHz": [-15.5, -1.19, -1.12], "axis_of_b_in_HSE06": "0.35 -0.47 0.81", "quadrupole_coupling_eQVzz/h_MHz": {"HSE06": 2.89, "DD-PBE0": 2.91, "r²SCAN": 2.82, "PBEsol": 2.73}, "η_in_HSE06": 0.88}, {"nucleus": "²⁷Al", "count": 1, "place_Å": "0.79 0.70 2.43", "from_the_nearest_atom_with_the_most_spin_Å": 2.71, "neighbours": "6 O at 1.79 to 2.09 Å", "spin_on_each_atom": {"HSE06": 0.001, "DD-PBE0": 0.001, "r²SCAN": 0.001, "PBEsol": 0.001}, "isotropic_a_MHz": {"HSE06": 0.78, "DD-PBE0": 0.87, "r²SCAN": 1.17, "PBEsol": 1.99}, "axial_b_MHz": {"HSE06": 1.36, "DD-PBE0": 1.4, "r²SCAN": 1.23, "PBEsol": 1.2}, "principal_values_in_HSE06_MHz": [3.49, -0.7, -0.45], "axis_of_b_in_HSE06": "0.45 0.59 0.67", "quadrupole_coupling_eQVzz/h_MHz": {"HSE06": 4.28, "DD-PBE0": 4.33, "r²SCAN": 4.05, "PBEsol": 4.07}, "η_in_HSE06": 0.61}], "agreement_between_methods": {"about": "Each is against HSE06. The overlap is 1 − Σ|s − s′|/Σ(|s| + |s′|) over all atoms, and is 1 where their spins are the same. The counts and the mean are over the shells above that have a principal value of 5 MHz or more in HSE06, and the mean is of the changes' sizes, in the principal value whose axis lies nearest to that of HSE06's largest.", "DD-PBE0": {"overlap_of_the_atoms'_spins": 0.97, "shells_with_the_same_sign_of_a": "7 of 7", "same_strongest_shell": true, "mean_change_in_the_largest_principal_value_percent": 5}, "r²SCAN": {"overlap_of_the_atoms'_spins": 0.92, "shells_with_the_same_sign_of_a": "7 of 7", "same_strongest_shell": true, "mean_change_in_the_largest_principal_value_percent": 13}, "PBEsol": {"overlap_of_the_atoms'_spins": 0.87, "shells_with_the_same_sign_of_a": "7 of 7", "same_strongest_shell": true, "mean_change_in_the_largest_principal_value_percent": 20}}, "host_crystal": {"space_group": "R-3c", "primitive_cell_Å": ["-4.7596 0.0000 0.0000", "2.3798 -4.1219 0.0000", "-2.3798 1.3740 4.3321"], "supercell_matrix": [[-2, -3, -1], [0, 2, -1], [3, 0, -1]], "nearest_image_Å": 12.7}, "run_times": ["a rough start in PBEsol or PBEsol+U, an HSE06 relaxation, and the couplings in HSE06 and then in the three other methods, in VASP (191 atoms): 5,492 s on 16 vCPUs (AMD EPYC)."]}